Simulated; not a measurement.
{"formula": "Li5Ni4CoO10", "space_group": "C2/m", "property": "a calculation that gave no result", "of": {"calculation": "magnetocrystalline anisotropy", "settings": {"functional": "r2SCAN", "self-consistent": false}}, "method": {"name": "magnetocrystalline anisotropy, for the crystal as relaxed in r²SCAN+U (U = 2.4 eV on Ni and 2.3 eV on Co)", "program": "dft"}, "notes": ["The remaining notes are on the crystal's structure and ground state.", "r²SCAN+U can choose the wrong magnetic order, or give one to a crystal that really has none."], "caution": "The crystal's structure or ground state is in some doubt; see the notes after the results.", "structure": {"cell": {"a": 23.384, "b": 2.844, "c": 5, "beta": 93.9}, "sites": [["Li", "2a", 0, 0, 0], ["Li", "4i", 0.1996, 0, 0.404], ["Li", "4i", 0.4029, 0, 0.7982], ["Ni", "4i", 0.0998, 0, 0.7064], ["Ni", "4i", 0.3004, 0, 0.0842], ["Co", "2d", 0, 0.5, 0.5], ["O", "4i", 0.0457, 0, 0.3635], ["O", "4i", 0.153, 0, 0.0565], ["O", "4i", 0.2493, 0, 0.7781], ["O", "4i", 0.349, 0, 0.3986], ["O", "4i", 0.4497, 0, 0.1835]], "relaxed_in": "r²SCAN+U (U = 2.4 eV on Ni and 2.3 eV on Co)", "starting_structure": "a calculated one from the Alexandria database"}, "ground_state": {"method": "r²SCAN+U", "program": "dft", "energy_above_hull_meV_per_atom": 24, "magnetic_order": "ferromagnetic", "kind_of_order_is_decided_in_this_method": false}, "notes_on_the_results": {"notes": ["The anisotropy is not settled, since the spins' response to spin–orbit coupling could not be solved.", "The remaining notes are on the crystal's structure and ground state.", "The magnetic order is undecided, since the lowest states are too close to rank with confidence.", "The crystal comes out as a metal with its U, which suits insulators: a U favours moments, and an order of charges or orbitals that would open a gap can be missed."]}, "run_times": {"this_calculation": ["r²SCAN single point with force-theorem magnetic anisotropy, stopped by an error (20 atoms, 360 k-points, spin-polarised): 3.0 min on 16 vCPUs (Intel Xeon)."]}}